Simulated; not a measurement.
{"formula": "RuRhGaSi", "space_group": "F-43m", "property": "orbital make-up of the electronic states", "method": {"name": "r²SCAN, with Löwdin's projections of the states", "program": "our DFT code", "known_error": "In our tests on 61 crystals, our DFT code and VASP agreed within 0.05 eV on a centre and 1 point on a share nine times in ten, but another choice of orbitals often changes a share by 10 to 60% of itself, and typically moves a centre by 0.1 eV, or by 0.3 for an early metal's d and 0.7 for a metal's p."}, "notes": ["Our DFT code projects the states on free atoms' orbitals, made orthogonal by Löwdin's method, and our own script averages over energy, so counts and shares are approximate.", "A shell's centre is the mean energy of the middle 80% of its filled states, over all its element's atoms, and its marks are the means around their 10% and 90% points. Its count includes its share of the bonds, so a formally empty shell has one too.", "Energies are from the Fermi level, and states are counted down to −12 eV, or −17 for Ga 4s, Ga 4p and Si 3p. A shell may have gaps between its marks, so its centre is a mean and needn't be a level. Weight in a distant band can pull a mark far out, and the centre too.", "Densities of states are of both spins, and are converged to about 5%, except beside narrow peaks and in dips. Those at the Fermi level are averaged over about 0.1 eV, so beside a steep edge they take in its tail.", "The rest of the states lies in shells that aren't named, such as most elements' outer s, or in no orbital, as between the atoms. Most metals' empty p shells aren't projected on, so their neighbours' counts and shares take in part of that weight."], "structure": {"cell": {"a": 5.92}, "sites": [["Ru", "4a", 0, 0, 0], ["Rh", "4b", 0.5, 0.5, 0.5], ["Ga", "4c", 0.25, 0.25, 0.25], ["Si", "4d", 0.75, 0.75, 0.75]], "relaxed_in": "r²SCAN", "starting_structure": "a calculated one from the Alexandria database"}, "values": {"filled_shells": {"Ru 4d": {"electrons_per_atom": 7.6, "centre_eV": -3.28, "lower_mark_eV": -6.7, "upper_mark_eV": -1.5}, "Rh 4d": {"electrons_per_atom": 8.4, "centre_eV": -3.93, "lower_mark_eV": -6.7, "upper_mark_eV": -1.9}, "Ga 4s": {"electrons_per_atom": 1.0, "centre_eV": -8.63, "lower_mark_eV": -11.1, "upper_mark_eV": -3.6}, "Ga 4p": {"electrons_per_atom": 2.1, "centre_eV": -5.47, "lower_mark_eV": -10.3, "upper_mark_eV": -2.0}, "Si 3p": {"electrons_per_atom": 2.5, "centre_eV": -5.6, "lower_mark_eV": -8.9, "upper_mark_eV": -2.4}}, "states_at_the_fermi_level_per_eV_per_atom": 0.28, "mean_states_per_eV_per_atom_in_ranges_from_the_fermi_level": {"−1.5 to 0 eV": 0.22, "−0.3 to 0 eV": 0.19, "0 to 0.3 eV": 0.38, "0 to 1.5 eV": 0.56}, "shares_at_the_fermi_level_percent": {"Ru 4d": 47, "Rh 4d": 29, "Si 3p": 5, "Ga 4s": 5, "Ga 4p": 5, "the rest": 9}, "states_at_the_fermi_level_per_eV_per_atom_of_its_element": {"Ru 4d": 0.53, "Rh 4d": 0.33, "Ga 4s": 0.059, "Ga 4p": 0.056, "Si 3p": 0.062}}, "ground_state": {"method": "r²SCAN", "program": "our DFT code", "energy_above_hull_meV_per_atom": 88, "magnetic_order": "none"}, "notes_on_the_results": {"notes": ["Within 1.5 eV of the Fermi level the density of states, per eV and atom and averaged over about 0.1 eV, is highest (1.08) at +0.55 eV. It stays above half of that from +0.38 to +0.93 eV. Within 1.5 eV of the Fermi level it is lowest (0.16) at −0.25 eV."]}, "run_times": {"this_property": ["Our DFT code, r²SCAN single point with density of states (4 atoms, 10×10×10 k-mesh, 19×19×19 k-mesh for the density of states): 20 s on 4 vCPUs (Intel Xeon)."]}}